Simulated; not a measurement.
{"property": "binding of a point defect to a dislocation", "host": "BAs", "host_structure": "zinc-blende", "dislocation": "90° Shockley partial", "burgers_vector": "1/6⟨112⟩, 1.95 Å long", "line": "⟨110⟩", "glide_plane": "{111}", "core": "B core", "form": "glide set, with the double-period reconstruction", "defect": "Ti in place of B", "series": ["Substitutes for B, and its vacancy, at the 90° Shockley partial (B core; double period) in BAs, by defect", "Ti in place of B at the dislocations of BAs, by dislocation"], "definition": "The defect's energy in the perfect crystal less that at its best place found at the core, each over the same cell without it, so that a positive value means attraction. The defect is defined by the atoms added and removed, and may take any shape. The main value has the Fermi level at the middle of each method's own gap, and on each side the charge that HSE06 makes stable there, among those found. The cores' own bands keep their filling.", "cell": "A periodic cell of 576 atoms, 13.5 Å long along the line, has two straight dislocations of opposite sign, joined by a ribbon of intrinsic stacking fault. Each lies 17 Å from the nearest other, and the cell was strained to cancel its mean stress, except along the line. The two cores are chemically unlike, and can carry opposite charges, which shifts each one's electrostatic potential. One dislocation takes the defect.", "method": "Plane-wave PAW DFT in our DFT code, at 0 K, with no vibrations or spin–orbit coupling. Every run has a cutoff of 330 eV (the middle of its fade, and below the program's default for many elements), with our DFT code's larger frozen core for As, and Gaussian smearing of 0.01 eV. r²SCAN relaxed the structures, at its own lattice. The values in HSE06 and a dielectric-dependent r²SCAN hybrid (10.7% exact exchange, which is 1/ε∞ in r²SCAN) are single points on those. Each supercell's energy follows our DFT code's search for lower electronic states, magnetic ones included. The reference is a perfect supercell of 576 atoms with the same length along the line. Forces are under 0.02 eV/Å, at the k-point (¼, ¼, ¼). Charged cells have Kumagai and Oba's correction, with r²SCAN's static permittivity (a mean of 9.4), and the two cells are aligned by the potential at the atoms farthest from the cores. A charge counts only where our own test finds its carriers bound to the defect, and not spread through the cell or along a core. A carrier that only a hybrid's own relaxation would trap is missed.", "search": "At the core the learned potential PET-MAD made 66 relaxations, from unlike sites and from random leaps. At each charge of the main search another learned potential relaxed 46 starts. DFT relaxed 15 structures: the lowest of those and some sites picked for their strain or bonding, and at other charges its own lowest and some with a bond opened. The perfect crystal was searched likewise, with 14 in DFT.", "known_errors": "This kind of calculation missed its small check against measurements. In Si, r²SCAN binds neutral O 44% and neutral B 90% more strongly than measured, and neutral Au 53% more weakly, though measurements average over sites. A weaker check of sites, mostly against images of nitride alloys, passed with 9 of 10: in eight cases in GaN, AlN and diamond (four from one experiment) r²SCAN puts the solute on the observed side of the core, as its size alone would, and in GaN it picks the dislocation that gathers more Al, but not the one that gathers more Mg. Binding energies in other hosts, and the charge levels, are unchecked. In 15 repeats, a cell with 1.8 times the atoms changed r²SCAN's binding by 0.025 eV (3%) on average, and by up to 0.08 eV (20%) for a charged dopant in GaAs. In 5, a longer line changed it by 0.016 eV (1%) on average. In 29 random cases, two searches from different seeds, one twice as wide and neither with exchanges of atoms, gave main values within 0.05 eV in 25. For a vacancy and an interstitial in SiC they differed by 0.6 and 0.7 eV (19 and 66%). In 6 cases the energy at some charge differed by over 0.1 eV, so the other charges and the levels are less sure. On 67 bindings in 14 semiconductors, r²SCAN in VASP differed by 0.024 eV (2%) on average, and at most by 0.18 eV (43%), for Cu in InP. That leaves out five in which VASP ended in another spin state, and those in which it gave no value. In 58 tests of r²SCAN, PBEsol and RPBE on small cells, these settings gave forces within 0.5% of those at 600 eV with the default cores.", "doubts": ["A charged defect's binding here includes the electrostatic potential of a charged line, which depends on the distance to the other core, and in a real crystal on its screening.", "Some of these results are doubtful; see the notes after them."], "charge": {"at_the_core": 1, "in_the_perfect_crystal": 0}, "binding_energy_eV": {"r²SCAN": 2.16, "HSE06": 2.07, "dielectric-dependent r²SCAN hybrid": 2.06}, "agreement": "All find attraction. They span 0.10 eV, or 5% of their mean size.", "by_charge": {"+2": {"r²SCAN at the core": "not calculated", "r²SCAN in the perfect crystal": "3 B + 6 As at 2.22–2.64 Å, 1.0 μB, and metastable, as freeing carriers to a band gains 0.31 eV"}, "+1": {"r²SCAN at the core": "4 As + 2 B at 2.35–2.87 Å, 0.0 μB", "r²SCAN in the perfect crystal": "4 As + 3 B at 2.33–2.79 Å, 0.0 μB", "binding_eV": {"r²SCAN": 2.39, "HSE06": 2.47}}, "0": {"r²SCAN at the core": "changes the other dislocation's bonds, probably by passing carriers to it", "r²SCAN in the perfect crystal": "4 As at 2.37 Å, 1.0 μB"}, "−1": {"r²SCAN at the core": "changes the other dislocation's bonds, probably by passing carriers to it", "r²SCAN in the perfect crystal": "3 B + 6 As at 2.21–2.60 Å, 2.0 μB"}, "−2": {"r²SCAN at the core": "not calculated", "r²SCAN in the perfect crystal": "3 B + 6 As at 2.17–2.60 Å, 1.0 μB, and metastable, as freeing carriers to a band gains 0.17 eV"}}, "charge_levels": {"about": "Transitions between the charges that count, in eV above the perfect crystal's valence edge, so with no shallow, hydrogen-like ones. HSE06 has only the charges that r²SCAN makes stable, or nearly so, in or near its gap, at the core or in the crystal. The core's are given only within the window in which the clean core stays neutral, as judged by the clean array's bands and by opening a bond to trap two carriers.", "r²SCAN": {"crystal's_gap": 1.4, "in_the_perfect_crystal": {"+1/0": 0.48, "0/−1": 0.94}, "window": [0.11, 0.54], "at_the_core": "none found", "binding_eV_with_the_Fermi_level_at_the_window's_ends": [2.39, 2.33]}, "HSE06": {"crystal's_gap": 1.84, "in_the_perfect_crystal": {"+1/0": 0.53, "0/−1": 1.4}, "window": [0.13, 0.98], "at_the_core": "none found", "binding_eV_with_the_Fermi_level_at_the_window's_ends": [2.47, 2.01]}}, "structures_in_r²SCAN": {"about": "Of the main states. Atoms are given in Å from the guest, with z along the line, and at the core y normal to {111}. The crystal's nearest neighbours are 2.07 Å apart. A Löwdin charge depends on its basis, and suits only a comparison of the two places.", "clean_core": {"period_ang": 6.77, "in_6.77_ang_of_line": {"rings_of_3_4_5_or_7_atoms": {"5": 4, "7": 8}, "atoms_without_their_four_usual_neighbours": {"B bonded to 3 As and 1 B": 4}}, "shortest_and_longest_bonds_ang": {"B–As": [2.0, 2.22], "B–B": [1.79, 1.79]}, "least_and_greatest_bond_angle_deg": [91, 134]}, "at_the_core": {"ang_from_the_core's_middle": 2.2, "side": "away from the extra half-plane (stretched)", "clean_site's_Voronoi_volume_percent_over_the_crystal's": 6.9, "clean_site's_neighbours": {"As": 4}, "electron's_potential_energy_at_the_clean_site_over_the_far_atoms'_eV": 0.1, "nearest_atoms": "4 As + 2 B at 2.35–2.87 Å", "ang_off_its_site": 0.84, "host_atoms_that_moved_over_0.3_bonds": 0, "Lowdin_charge_e": 0.84, "moment_added_to_the_cell_muB": 0.0, "charge_correction_eV": 0.09, "atoms": ["Ti 0.00 0.00 0.00", "As 1.01 1.86 -1.02", "As 1.44 -1.34 1.34", "B -0.43 2.36 0.47", "As -2.03 -1.30 -0.51", "As 1.20 -1.08 -2.14", "B 0.10 -0.55 2.82", "As -0.34 1.54 2.55", "B -2.10 2.32 -0.22", "B -2.97 -0.58 1.23", "B 3.40 -0.52 1.29", "As -1.87 -1.28 2.90", "B -2.95 -0.57 -2.19"]}, "in_the_perfect_crystal": {"nearest_atoms": "4 As at 2.37 Å", "ang_off_its_site": 0.02, "host_atoms_that_moved_over_0.3_bonds": 0, "Lowdin_charge_e": 0.75, "moment_added_to_the_cell_muB": 1.0, "guest's_Hirshfeld_moment_muB": 0.77, "relaxation_volume_from_the_cell's_pressure_ang3": 20.9, "atoms": ["Ti 0.00 0.00 0.00", "As 0.02 2.37 -0.02", "As -2.23 -0.81 0.02", "As 1.13 -0.82 1.92", "As 1.14 -0.79 -1.92", "B -2.98 -0.01 -1.72", "B -0.98 2.81 1.72", "B 0.01 -0.02 3.45", "B 0.02 -0.01 -3.45", "B 3.01 -0.01 1.72", "B 1.02 -2.84 -1.72", "B -3.00 -0.02 1.74", "B -0.98 2.84 -1.74", "B 2.02 2.82 -0.01", "B -1.99 -2.85 0.01", "B 3.03 -0.01 -1.74", "B 1.02 -2.85 1.74"]}}, "notes_on_the_results": {"doubts": ["In r²SCAN the clean cell would itself take up charge at that Fermi level, so the neutral line isn't the true reference there.", "Our DFT code warned of changed_orbitals in r²SCAN."]}, "run_times": ["r²SCAN relaxation of the host alone in the dipole's cell, with a search for lower electronic states, in our DFT code (576 atoms): 20 s on one H100.", "a search of a defect's sites and shapes, with the learned potential PET-MAD, 2 runs (576 atoms): 444 to 535 s each on 16 vCPUs (AMD EPYC 9755).", "r²SCAN relaxation of the defect in the dipole's cell, with a search for lower electronic states, in our DFT code, 15 runs (576 atoms): 35 to 132 s each on one H100.", "relaxations with a learned potential, and not DFT, 8 runs (576 atoms): 3 to 15 s each on one shared H100.", "r²SCAN relaxation of the host after the guest has left, in the dipole's cell, with a search for lower electronic states, in our DFT code (576 atoms): 22 s on one H100.", "HSE06 single point of the defect in the dipole's cell, with a search for lower electronic states, in our DFT code (576 atoms): 46 s on one H100.", "HSE06 single point of the host alone in the dipole's cell, with a search for lower electronic states, in our DFT code (576 atoms): 34 s on one H100.", "r²SCAN relaxation of carriers that the clean core traps, in the dipole's cell, with a search for lower electronic states, in our DFT code, 2 runs (576 atoms): 23 to 40 s each on one H100.", "dielectric-dependent r²SCAN hybrid single point of the defect in the dipole's cell, with a search for lower electronic states, in our DFT code (576 atoms): 55 s on one H100.", "dielectric-dependent r²SCAN hybrid single point of the host alone in the dipole's cell, with a search for lower electronic states, in our DFT code (576 atoms): 42 s on one H100.", "r²SCAN relaxation of the host alone in the perfect supercell, with a search for lower electronic states, in our DFT code (576 atoms): 20 s on one H100.", "r²SCAN relaxation of the defect in the perfect supercell, with a search for lower electronic states, in our DFT code, 14 runs (576 atoms): 32 to 71 s each on one H100.", "HSE06 single point of the defect in the perfect supercell, with a search for lower electronic states, in our DFT code, 5 runs (576 atoms): 44 to 160 s each on one H100.", "HSE06 single point of the host alone in the perfect supercell, with a search for lower electronic states, in our DFT code (576 atoms): 38 s on one H100.", "dielectric-dependent r²SCAN hybrid single point of the defect in the perfect supercell, with a search for lower electronic states, in our DFT code (576 atoms): 146 s on one H100.", "dielectric-dependent r²SCAN hybrid single point of the host alone in the perfect supercell, with a search for lower electronic states, in our DFT code (576 atoms): 47 s on one H100."]}